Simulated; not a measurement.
{"material": "amorphous Lu₀.₈B₀.₂O₁.₅ on GaN", "family": "amorphous insulators on GaN and silicon carbide", "design": {"channel": "GaN", "host": "Lu", "guest": "B", "share": 0.2, "nitrogen": 0}, "what": "one periodic stack of amorphous Lu₀.₈B₀.₂O₁.₅ and GaN(0001), with two interfaces", "formula": "Ga120Lu35B9H18N120O75", "method": "Quenched from the melt with the learned potential PET-MAD, and partly relaxed in r²SCAN with the channel's inner planes held. The barriers use this stack's line-up, HSE06 edges for the channel, and dielectric-dependent PBE0 edges for the vibrating glass. The channel is two mirrored halves, whose backs are capped with hydrogen and face each other across a gap.", "check_against_measurements": {"summary": "Barriers for holes were compared with 18 photoemission values from three groups, mostly of simple oxides on GaN. A change of insulator within one group's values was 0.63 eV off, against 1.03 eV for predicting no change, but among the metal oxides alone it was hardly better than predicting no change. Barriers for electrons failed the same check (1.6 eV off, no better than no change), and oxynitrides, the interface's own dipole and the other properties are unchecked.", "properties": {"barrier for holes": {"bar": "missed, with an error in a change of 0.63 eV, where 0.5 was allowed and predicting no change gives 1.03", "least_change_taken_as_resolved": "0.65 eV"}}, "failed": {"barrier for electrons": "an error in a change of 1.63 eV, against a bar of 0.50 and 1.60 for predicting no change"}}, "known_limit": "Against 12 measured cases on GaN and SiC, ten of this method's conduction edges were within about 0.8 eV, as often high as low. MgO's was about 3 eV too low, and that of an oxide of Al and Ti 1.5 eV too high. So a change in the barrier for electrons between insulators was no better than predicting none.", "caveats": ["By our own rule, a cell is partly crystallised if its cations' strongest Bragg peak is over half a perfect crystal's. Glassy ones have 0.15 to 0.4 of it, and some lie between.", "The hybrid's gaps of these glasses can miss those of real films by about 2 eV either way. Silica's is 9.9 eV against a measured 8.9 (Afanas'ev and Stesmans, 2000), and MgO's barriers on GaN are 2.3 eV for holes and 0.1 for electrons, against a measured 1.2 and 2.8 (Supardan and colleagues, 2019)."], "quench_ps": 13.8, "partly_crystallised": false, "strongest_bragg_peak_of_the_cations": 0.25, "barriers_ev": {"electrons": 1.432, "holes": 1.568}, "r2scan_gap_at_one_k_point_ev": 2.083, "largest_force_left_ev_angstrom": 0.638, "structure_from_learned_potential": {"lattice_angstrom": [[9.567, 5.524, 0.0], [-9.567, 5.524, 0.0], [0.0, 0.0, 45.311]], "sites_fractional": [["Ga", 0.9949, 0.4891, 0.6178], ["Ga", 0.1633, 0.8273, 0.6204], ["Ga", 0.9935, 0.9891, 0.6169], ["Ga", 0.1601, 0.3304, 0.6184], ["Ga", 0.327, 0.6606, 0.6221], ["Ga", 0.3247, 0.1571, 0.6209], ["Ga", 0.4884, 0.4911, 0.6194], ["Ga", 0.6609, 0.8264, 0.6193], ["Ga", 0.495, 0.9934, 0.6202], ["Ga", 0.6644, 0.3295, 0.6112], ["Ga", 0.8342, 0.6624, 0.6197], ["Ga", 0.8306, 0.1589, 0.619], ["N", 0.1614, 0.66, 0.6056], ["N", 0.3292, 0.9951, 0.6058], ["N", 0.1626, 0.1618, 0.6055], ["N", 0.328, 0.4969, 0.6047], ["N", 0.4955, 0.8281, 0.6055], ["N", 0.4931, 0.3247, 0.6058], ["N", 0.6623, 0.658, 0.6064], ["N", 0.8265, 0.9917, 0.6042], ["N", 0.6637, 0.1613, 0.6052], ["N", 0.8304, 0.4957, 0.6037], ["N", 0.9978, 0.824, 0.6037], ["N", 0.993, 0.3242, 0.6035], ["Ga", 0.1671, 0.6666, 0.5626], ["Ga", 0.3325, 0.9991, 0.5625], ["Ga", 0.1664, 0.1664, 0.5622], ["Ga", 0.3325, 0.5007, 0.5621], ["Ga", 0.499, 0.832, 0.5626], ["Ga", 0.4971, 0.3323, 0.5614], ["Ga", 0.6665, 0.6659, 0.5626], ["Ga", 0.8322, 0.9987, 0.5616], ["Ga", 0.6664, 0.1638, 0.5613], ["Ga", 0.835, 0.5017, 0.5607], ["Ga", 0.0004, 0.8318, 0.5615], ["Ga", 0.9994, 0.3322, 0.5613], ["N", 0.0, 0.5, 0.5478], ["N", 0.1667, 0.8333, 0.5478], ["N", 0.0, 0.0, 0.5478], ["N", 0.1667, 0.3333, 0.5478], ["N", 0.3333, 0.6667, 0.5478], ["N", 0.3333, 0.1667, 0.5478], ["N", 0.5, 0.5, 0.5478], ["N", 0.6667, 0.8333, 0.5478], ["N", 0.5, 0.0, 0.5478], ["N", 0.6667, 0.3333, 0.5478], ["N", 0.8333, 0.6667, 0.5478], ["N", 0.8333, 0.1667, 0.5478], ["Ga", 0.0, 0.5, 0.5046], ["Ga", 0.1667, 0.8333, 0.5046], ["Ga", 0.0, 0.0, 0.5046], ["Ga", 0.1667, 0.3333, 0.5046], ["Ga", 0.3333, 0.6667, 0.5046], ["Ga", 0.3333, 0.1667, 0.5046], ["Ga", 0.5, 0.5, 0.5046], ["Ga", 0.6667, 0.8333, 0.5046], ["Ga", 0.5, 0.0, 0.5046], ["Ga", 0.6667, 0.3333, 0.5046], ["Ga", 0.8333, 0.6667, 0.5046], ["Ga", 0.8333, 0.1667, 0.5046], ["N", 0.1667, 0.6667, 0.4905], ["N", 0.3333, 1.0, 0.4905], ["N", 0.1667, 0.1667, 0.4905], ["N", 0.3333, 0.5, 0.4905], ["N", 0.5, 0.8333, 0.4905], ["N", 0.5, 0.3333, 0.4905], ["N", 0.6667, 0.6667, 0.4905], ["N", 0.8333, 1.0, 0.4905], ["N", 0.6667, 0.1667, 0.4905], ["N", 0.8333, 0.5, 0.4905], ["N", 0.0, 0.8333, 0.4905], ["N", 1.0, 0.3333, 0.4905], ["Ga", 0.1667, 0.6667, 0.4473], ["Ga", 0.3333, 1.0, 0.4473], ["Ga", 0.1667, 0.1667, 0.4473], ["Ga", 0.3333, 0.5, 0.4473], ["Ga", 0.5, 0.8333, 0.4473], ["Ga", 0.5, 0.3333, 0.4473], ["Ga", 0.6667, 0.6667, 0.4473], ["Ga", 0.8333, 1.0, 0.4473], ["Ga", 0.6667, 0.1667, 0.4473], ["Ga", 0.8333, 0.5, 0.4473], ["Ga", 0.0, 0.8333, 0.4473], ["Ga", 1.0, 0.3333, 0.4473], ["N", 0.0, 0.5, 0.4331], ["N", 0.1667, 0.8333, 0.4331], ["N", 0.0, 0.0, 0.4331], ["N", 0.1667, 0.3333, 0.4331], ["N", 0.3333, 0.6667, 0.4331], ["N", 0.3333, 0.1667, 0.4331], ["N", 0.5, 0.5, 0.4331], ["N", 0.6667, 0.8333, 0.4331], ["N", 0.5, 0.0, 0.4331], ["N", 0.6667, 0.3333, 0.4331], ["N", 0.8333, 0.6667, 0.4331], ["N", 0.8333, 0.1667, 0.4331], ["Ga", 0.0, 0.5, 0.3899], ["Ga", 0.1667, 0.8333, 0.3899], ["Ga", 0.0, 0.0, 0.3899], ["Ga", 0.1667, 0.3333, 0.3899], ["Ga", 0.3333, 0.6667, 0.3899], ["Ga", 0.3333, 0.1667, 0.3899], ["Ga", 0.5, 0.5, 0.3899], ["Ga", 0.6667, 0.8333, 0.3899], ["Ga", 0.5, 0.0, 0.3899], ["Ga", 0.6667, 0.3333, 0.3899], ["Ga", 0.8333, 0.6667, 0.3899], ["Ga", 0.8333, 0.1667, 0.3899], ["N", 0.1667, 0.6667, 0.3758], ["N", 0.3333, 1.0, 0.3758], ["N", 0.1667, 0.1667, 0.3758], ["N", 0.3333, 0.5, 0.3758], ["N", 0.5, 0.8333, 0.3758], ["N", 0.5, 0.3333, 0.3758], ["N", 0.6667, 0.6667, 0.3758], ["N", 0.8333, 1.0, 0.3758], ["N", 0.6667, 0.1667, 0.3758], ["N", 0.8333, 0.5, 0.3758], ["N", 0.0, 0.8333, 0.3758], ["N", 1.0, 0.3333, 0.3758], ["H", 0.3333, 1.0, 0.3533], ["H", 0.1667, 0.1667, 0.3533], ["H", 0.3333, 0.5, 0.3533], ["H", 0.5, 0.8333, 0.3533], ["H", 0.6667, 0.6667, 0.3533], ["H", 0.6667, 0.1667, 0.3533], ["H", 0.8333, 0.5, 0.3533], ["H", 0.0, 0.8333, 0.3533], ["H", 1.0, 0.3333, 0.3533], ["Ga", 0.9925, 0.4999, 0.0025], ["Ga", 0.164, 0.8365, 0.9984], ["Ga", 0.9989, 0.0095, 0.0018], ["Ga", 0.1735, 0.3442, 0.9996], ["Ga", 0.3271, 0.6734, 0.9987], ["Ga", 0.3339, 0.1732, 0.0008], ["Ga", 0.5001, 0.4995, 0.0027], ["Ga", 0.6497, 0.8198, 0.9968], ["Ga", 0.5056, 0.0104, 0.0009], ["Ga", 0.6679, 0.3478, 0.9995], ["Ga", 0.8385, 0.678, 0.9993], ["Ga", 0.8294, 0.1646, 0.0004], ["N", 0.1622, 0.6701, 0.014], ["N", 0.3319, 0.004, 0.0127], ["N", 0.1708, 0.1767, 0.0148], ["N", 0.3375, 0.5112, 0.0139], ["N", 0.4949, 0.8365, 0.0135], ["N", 0.4987, 0.3344, 0.0155], ["N", 0.666, 0.6673, 0.0137], ["N", 0.8198, 0.9919, 0.0132], ["N", 0.6706, 0.1796, 0.0142], ["N", 0.8316, 0.5102, 0.0155], ["N", 0.0041, 0.8431, 0.0142], ["N", 0.0002, 0.333, 0.0137], ["Ga", 0.1668, 0.6677, 0.0572], ["Ga", 0.3327, 0.0001, 0.0568], ["Ga", 0.1677, 0.1683, 0.0576], ["Ga", 0.3335, 0.5016, 0.0573], ["Ga", 0.4998, 0.8333, 0.0568], ["Ga", 0.5003, 0.333, 0.0581], ["Ga", 0.6676, 0.6677, 0.0571], ["Ga", 0.8305, 0.9981, 0.0568], ["Ga", 0.6676, 0.169, 0.0572], ["Ga", 0.8325, 0.5013, 0.0578], ["Ga", 0.0008, 0.8341, 0.0572], ["Ga", 0.0002, 0.3327, 0.0572], ["N", 0.0, 0.5, 0.0714], ["N", 0.1667, 0.8333, 0.0714], ["N", 0.0, 0.0, 0.0714], ["N", 0.1667, 0.3333, 0.0714], ["N", 0.3333, 0.6667, 0.0714], ["N", 0.3333, 0.1667, 0.0714], ["N", 0.5, 0.5, 0.0714], ["N", 0.6667, 0.8333, 0.0714], ["N", 0.5, 0.0, 0.0714], ["N", 0.6667, 0.3333, 0.0714], ["N", 0.8333, 0.6667, 0.0714], ["N", 0.8333, 0.1667, 0.0714], ["Ga", 0.0, 0.5, 0.1146], ["Ga", 0.1667, 0.8333, 0.1146], ["Ga", 0.0, 0.0, 0.1146], ["Ga", 0.1667, 0.3333, 0.1146], ["Ga", 0.3333, 0.6667, 0.1146], ["Ga", 0.3333, 0.1667, 0.1146], ["Ga", 0.5, 0.5, 0.1146], ["Ga", 0.6667, 0.8333, 0.1146], ["Ga", 0.5, 0.0, 0.1146], ["Ga", 0.6667, 0.3333, 0.1146], ["Ga", 0.8333, 0.6667, 0.1146], ["Ga", 0.8333, 0.1667, 0.1146], ["N", 0.1667, 0.6667, 0.1288], ["N", 0.3333, 1.0, 0.1288], ["N", 0.1667, 0.1667, 0.1288], ["N", 0.3333, 0.5, 0.1288], ["N", 0.5, 0.8333, 0.1288], ["N", 0.5, 0.3333, 0.1288], ["N", 0.6667, 0.6667, 0.1288], ["N", 0.8333, 1.0, 0.1288], ["N", 0.6667, 0.1667, 0.1288], ["N", 0.8333, 0.5, 0.1288], ["N", 0.0, 0.8333, 0.1288], ["N", 1.0, 0.3333, 0.1288], ["Ga", 0.1667, 0.6667, 0.172], ["Ga", 0.3333, 1.0, 0.172], ["Ga", 0.1667, 0.1667, 0.172], ["Ga", 0.3333, 0.5, 0.172], ["Ga", 0.5, 0.8333, 0.172], ["Ga", 0.5, 0.3333, 0.172], ["Ga", 0.6667, 0.6667, 0.172], ["Ga", 0.8333, 1.0, 0.172], ["Ga", 0.6667, 0.1667, 0.172], ["Ga", 0.8333, 0.5, 0.172], ["Ga", 0.0, 0.8333, 0.172], ["Ga", 1.0, 0.3333, 0.172], ["N", 0.0, 0.5, 0.1861], ["N", 0.1667, 0.8333, 0.1861], ["N", 0.0, 0.0, 0.1861], ["N", 0.1667, 0.3333, 0.1861], ["N", 0.3333, 0.6667, 0.1861], ["N", 0.3333, 0.1667, 0.1861], ["N", 0.5, 0.5, 0.1861], ["N", 0.6667, 0.8333, 0.1861], ["N", 0.5, 0.0, 0.1861], ["N", 0.6667, 0.3333, 0.1861], ["N", 0.8333, 0.6667, 0.1861], ["N", 0.8333, 0.1667, 0.1861], ["Ga", 0.0, 0.5, 0.2293], ["Ga", 0.1667, 0.8333, 0.2293], ["Ga", 0.0, 0.0, 0.2293], ["Ga", 0.1667, 0.3333, 0.2293], ["Ga", 0.3333, 0.6667, 0.2293], ["Ga", 0.3333, 0.1667, 0.2293], ["Ga", 0.5, 0.5, 0.2293], ["Ga", 0.6667, 0.8333, 0.2293], ["Ga", 0.5, 0.0, 0.2293], ["Ga", 0.6667, 0.3333, 0.2293], ["Ga", 0.8333, 0.6667, 0.2293], ["Ga", 0.8333, 0.1667, 0.2293], ["N", 0.1667, 0.6667, 0.2434], ["N", 0.3333, 1.0, 0.2434], ["N", 0.1667, 0.1667, 0.2434], ["N", 0.3333, 0.5, 0.2434], ["N", 0.5, 0.8333, 0.2434], ["N", 0.5, 0.3333, 0.2434], ["N", 0.6667, 0.6667, 0.2434], ["N", 0.8333, 1.0, 0.2434], ["N", 0.6667, 0.1667, 0.2434], ["N", 0.8333, 0.5, 0.2434], ["N", 0.0, 0.8333, 0.2434], ["N", 1.0, 0.3333, 0.2434], ["H", 0.3333, 1.0, 0.2659], ["H", 0.1667, 0.1667, 0.2659], ["H", 0.3333, 0.5, 0.2659], ["H", 0.5, 0.8333, 0.2659], ["H", 0.6667, 0.6667, 0.2659], ["H", 0.6667, 0.1667, 0.2659], ["H", 0.8333, 0.5, 0.2659], ["H", 0.0, 0.8333, 0.2659], ["H", 1.0, 0.3333, 0.2659], ["O", 0.8286, 0.6297, 0.6601], ["Lu", 0.6106, 0.402, 0.8675], ["O", 0.1274, 0.0792, 0.7858], ["Lu", 0.4861, 0.8227, 0.6874], ["O", 0.7898, 0.9096, 0.9109], ["O", 0.3698, 0.3466, 0.7877], ["Lu", 0.6512, 0.6239, 0.6801], ["Lu", 0.0859, 0.8149, 0.8735], ["O", 0.8096, 0.7944, 0.7115], ["Lu", 0.6731, 0.1068, 0.7354], ["Lu", 0.2664, 0.8591, 0.7357], ["O", 0.0153, 0.0602, 0.9635], ["Lu", 0.7899, 0.317, 0.9372], ["Lu", 0.8415, 0.6747, 0.7461], ["O", 0.9577, 0.4888, 0.9631], ["O", 0.9899, 0.8965, 0.8453], ["O", 0.3991, 0.6128, 0.79], ["Lu", 0.7214, 0.5793, 0.929], ["Lu", 0.9161, 0.416, 0.8738], ["Lu", 0.3383, 0.1588, 0.7631], ["O", 0.467, 0.469, 0.6597], ["O", 0.5849, 0.0322, 0.8314], ["O", 0.6212, 0.4035, 0.7002], ["B", 0.47, 0.3455, 0.8059], ["O", 0.6158, 0.6016, 0.8825], ["Lu", 0.1956, 0.6355, 0.8449], ["O", 0.5787, 0.7585, 0.9573], ["O", 0.897, 0.252, 0.7342], ["O", 0.6558, 0.8115, 0.6609], ["Lu", 0.3922, 0.5643, 0.9372], ["O", 0.838, 0.1408, 0.6591], ["Lu", 0.4066, 0.8884, 0.8076], ["O", 0.902, 0.7381, 0.8998], ["B", 0.26, 0.5699, 0.7868], ["O", 0.0987, 0.5238, 0.7114], ["O", 0.63, 0.4966, 0.7494], ["O", 0.7218, 0.3057, 0.8494], ["O", 0.2863, 0.0512, 0.7196], ["O", 0.7283, 0.7973, 0.7605], ["O", 0.9674, 0.9388, 0.6554], ["O", 0.0661, 0.1362, 0.6991], ["O", 0.2803, 0.4711, 0.717], ["O", 0.6836, 0.8027, 0.832], ["O", 0.4115, 0.3333, 0.7281], ["Lu", 0.353, 0.9982, 0.9351], ["Lu", 0.7292, 0.9356, 0.7956], ["B", 0.6985, 0.8069, 0.7292], ["O", 0.5647, 0.6871, 0.7184], ["Lu", 0.1085, 0.6237, 0.9348], ["O", 0.0622, 0.1263, 0.9049], ["Lu", 0.252, 0.185, 0.8859], ["O", 0.9616, 0.5865, 0.835], ["B", 0.1878, 0.3876, 0.8558], ["O", 0.1074, 0.6394, 0.8868], ["O", 0.4584, 0.928, 0.9064], ["O", 0.2083, 0.3796, 0.959], ["O", 0.285, 0.9458, 0.7776], ["O", 0.5966, 0.0065, 0.7767], ["O", 0.0747, 0.3963, 0.8448], ["O", 0.8661, 0.4416, 0.7913], ["Lu", 0.0955, 0.237, 0.8031], ["Lu", 0.2834, 0.3168, 0.6865], ["O", 0.1916, 0.9788, 0.9035], ["O", 0.9995, 0.3938, 0.9146], ["Lu", 0.7963, 0.8171, 0.8714], ["O", 0.3234, 0.7028, 0.7245], ["O", 0.7324, 0.16, 0.9028], ["O", 0.0523, 0.7782, 0.7214], ["O", 0.3815, 0.3541, 0.9174], ["B", 0.4068, 0.3309, 0.9458], ["O", 0.5631, 0.2454, 0.7414], ["Lu", 0.0248, 0.232, 0.9368], ["O", 0.2904, 0.6582, 0.9571], ["Lu", 0.8513, 0.9879, 0.6837], ["O", 0.964, 0.4586, 0.6574], ["O", 0.9419, 0.6846, 0.7888], ["O", 0.487, 0.4636, 0.9604], ["Lu", 0.0086, 0.6363, 0.6825], ["O", 0.4571, 0.201, 0.88], ["O", 0.1508, 0.8258, 0.6612], ["B", 0.2395, 0.5685, 0.7155], ["O", 0.854, 0.724, 0.9596], ["O", 0.1503, 0.3448, 0.6582], ["O", 0.8496, 0.4917, 0.7198], ["O", 0.8213, 0.1573, 0.9592], ["O", 0.7222, 0.2628, 0.695], ["Lu", 0.9822, 0.92, 0.93], ["O", 0.6725, 0.3908, 0.9596], ["Lu", 0.6484, 0.9669, 0.9319], ["Lu", 0.1201, 0.973, 0.6881], ["O", 0.2269, 0.8549, 0.8362], ["O", 0.2925, 0.5015, 0.8696], ["O", 0.4728, 0.9758, 0.7162], ["O", 0.1647, 0.4333, 0.7772], ["O", 0.7695, 0.4488, 0.9019], ["Lu", 0.9787, 0.3126, 0.6858], ["O", 0.3262, 0.6765, 0.6616], ["O", 0.1687, 0.8348, 0.9564], ["O", 0.526, 0.0302, 0.9611], ["O", 0.8755, 0.1503, 0.8015], ["O", 0.2086, 0.6566, 0.7927], ["Lu", 0.6986, 0.2185, 0.8069], ["O", 0.3134, 0.1508, 0.6628], ["O", 0.5021, 0.241, 0.802], ["O", 0.1985, 0.2732, 0.8471], ["O", 0.3613, 0.2011, 0.958], ["O", 0.7018, 0.937, 0.7204], ["O", 0.5015, 0.0037, 0.6603], ["B", 0.5583, 0.3694, 0.7322], ["Lu", 0.9892, 0.4385, 0.7538], ["Lu", 0.4769, 0.14, 0.6905], ["O", 0.5304, 0.446, 0.8276], ["Lu", 0.0956, 0.8918, 0.8061], ["O", 0.4066, 0.7494, 0.8399], ["Lu", 0.4935, 0.6193, 0.8413], ["B", 0.7374, 0.3852, 0.7047], ["Lu", 0.4462, 0.5248, 0.7513], ["Lu", 0.5644, 0.0874, 0.8739], ["B", 0.9218, 0.5691, 0.806]]}, "structure_after_r2scan": {"lattice_angstrom": [[9.567, 5.524, 0.0], [-9.567, 5.524, 0.0], [0.0, 0.0, 45.311]], "sites_fractional": [["Ga", 0.0026, 0.4942, 0.6183], ["Ga", 0.1706, 0.8324, 0.6204], ["Ga", 0.0033, 0.9939, 0.6168], ["Ga", 0.169, 0.3355, 0.6192], ["Ga", 0.3361, 0.6661, 0.6224], ["Ga", 0.3332, 0.1625, 0.6214], ["Ga", 0.4975, 0.4968, 0.6201], ["Ga", 0.669, 0.8305, 0.6196], ["Ga", 0.5021, 0.9979, 0.6205], ["Ga", 0.6704, 0.3327, 0.6114], ["Ga", 0.8415, 0.6658, 0.6198], ["Ga", 0.8388, 0.1637, 0.6195], ["N", 0.1693, 0.6648, 0.6059], ["N", 0.3364, 1.0, 0.6059], ["N", 0.1711, 0.1673, 0.6057], ["N", 0.3364, 0.5016, 0.6051], ["N", 0.5038, 0.8333, 0.6057], ["N", 0.4998, 0.3295, 0.6058], ["N", 0.6698, 0.6623, 0.6064], ["N", 0.8349, 0.996, 0.6047], ["N", 0.6711, 0.165, 0.6054], ["N", 0.8371, 0.4987, 0.6041], ["N", 0.0043, 0.8273, 0.6037], ["N", 0.0012, 0.3291, 0.6041], ["Ga", 0.1681, 0.6673, 0.5628], ["Ga", 0.3333, 0.9998, 0.5627], ["Ga", 0.1676, 0.1674, 0.5624], ["Ga", 0.3335, 0.5012, 0.5625], ["Ga", 0.5, 0.8326, 0.5628], ["Ga", 0.4976, 0.3328, 0.5617], ["Ga", 0.6672, 0.6664, 0.5628], ["Ga", 0.833, 0.9991, 0.5619], ["Ga", 0.6671, 0.164, 0.5615], ["Ga", 0.8359, 0.5022, 0.561], ["Ga", 0.0009, 0.8321, 0.5615], ["Ga", 0.0004, 0.3327, 0.5617], ["N", 0.0, 0.5, 0.5478], ["N", 0.1667, 0.8333, 0.5478], ["N", 0.0, 0.0, 0.5478], ["N", 0.1667, 0.3333, 0.5478], ["N", 0.3333, 0.6667, 0.5478], ["N", 0.3333, 0.1667, 0.5478], ["N", 0.5, 0.5, 0.5478], ["N", 0.6667, 0.8333, 0.5478], ["N", 0.5, 0.0, 0.5478], ["N", 0.6667, 0.3333, 0.5478], ["N", 0.8333, 0.6667, 0.5478], ["N", 0.8333, 0.1667, 0.5478], ["Ga", 0.0, 0.5, 0.5046], ["Ga", 0.1667, 0.8333, 0.5046], ["Ga", 0.0, 0.0, 0.5046], ["Ga", 0.1667, 0.3333, 0.5046], ["Ga", 0.3333, 0.6667, 0.5046], ["Ga", 0.3333, 0.1667, 0.5046], ["Ga", 0.5, 0.5, 0.5046], ["Ga", 0.6667, 0.8333, 0.5046], ["Ga", 0.5, 0.0, 0.5046], ["Ga", 0.6667, 0.3333, 0.5046], ["Ga", 0.8333, 0.6667, 0.5046], ["Ga", 0.8333, 0.1667, 0.5046], ["N", 0.1667, 0.6667, 0.4905], ["N", 0.3333, 1.0, 0.4905], ["N", 0.1667, 0.1667, 0.4905], ["N", 0.3333, 0.5, 0.4905], ["N", 0.5, 0.8333, 0.4905], ["N", 0.5, 0.3333, 0.4905], ["N", 0.6667, 0.6667, 0.4905], ["N", 0.8333, 1.0, 0.4905], ["N", 0.6667, 0.1667, 0.4905], ["N", 0.8333, 0.5, 0.4905], ["N", 0.0, 0.8333, 0.4905], ["N", 1.0, 0.3333, 0.4905], ["Ga", 0.1667, 0.6667, 0.4473], ["Ga", 0.3333, 1.0, 0.4473], ["Ga", 0.1667, 0.1667, 0.4473], ["Ga", 0.3333, 0.5, 0.4473], ["Ga", 0.5, 0.8333, 0.4473], ["Ga", 0.5, 0.3333, 0.4473], ["Ga", 0.6667, 0.6667, 0.4473], ["Ga", 0.8333, 1.0, 0.4473], ["Ga", 0.6667, 0.1667, 0.4473], ["Ga", 0.8333, 0.5, 0.4473], ["Ga", 0.0, 0.8333, 0.4473], ["Ga", 1.0, 0.3333, 0.4473], ["N", 0.0, 0.5, 0.4331], ["N", 0.1667, 0.8333, 0.4331], ["N", 0.0, 0.0, 0.4331], ["N", 0.1667, 0.3333, 0.4331], ["N", 0.3333, 0.6667, 0.4331], ["N", 0.3333, 0.1667, 0.4331], ["N", 0.5, 0.5, 0.4331], ["N", 0.6667, 0.8333, 0.4331], ["N", 0.5, 0.0, 0.4331], ["N", 0.6667, 0.3333, 0.4331], ["N", 0.8333, 0.6667, 0.4331], ["N", 0.8333, 0.1667, 0.4331], ["Ga", 0.0, 0.5, 0.3899], ["Ga", 0.1667, 0.8333, 0.3899], ["Ga", 0.0, 0.0, 0.3899], ["Ga", 0.1667, 0.3333, 0.3899], ["Ga", 0.3333, 0.6667, 0.3899], ["Ga", 0.3333, 0.1667, 0.3899], ["Ga", 0.5, 0.5, 0.3899], ["Ga", 0.6667, 0.8333, 0.3899], ["Ga", 0.5, 0.0, 0.3899], ["Ga", 0.6667, 0.3333, 0.3899], ["Ga", 0.8333, 0.6667, 0.3899], ["Ga", 0.8333, 0.1667, 0.3899], ["N", 0.1667, 0.6667, 0.3758], ["N", 0.3333, 1.0, 0.3758], ["N", 0.1667, 0.1667, 0.3758], ["N", 0.3333, 0.5, 0.3758], ["N", 0.5, 0.8333, 0.3758], ["N", 0.5, 0.3333, 0.3758], ["N", 0.6667, 0.6667, 0.3758], ["N", 0.8333, 1.0, 0.3758], ["N", 0.6667, 0.1667, 0.3758], ["N", 0.8333, 0.5, 0.3758], ["N", 0.0, 0.8333, 0.3758], ["N", 1.0, 0.3333, 0.3758], ["H", 0.3333, 1.0, 0.3533], ["H", 0.1667, 0.1667, 0.3533], ["H", 0.3333, 0.5, 0.3533], ["H", 0.5, 0.8333, 0.3533], ["H", 0.6667, 0.6667, 0.3533], ["H", 0.6667, 0.1667, 0.3533], ["H", 0.8333, 0.5, 0.3533], ["H", 0.0, 0.8333, 0.3533], ["H", 1.0, 0.3333, 0.3533], ["Ga", 0.9959, 0.4958, 0.9984], ["Ga", 0.1698, 0.8368, 0.001], ["Ga", 0.9994, 0.0059, 0.0025], ["Ga", 0.1714, 0.3381, 0.9973], ["Ga", 0.335, 0.667, 0.9984], ["Ga", 0.3356, 0.1689, 0.0021], ["Ga", 0.501, 0.4959, 0.0005], ["Ga", 0.6558, 0.8176, 0.998], ["Ga", 0.5035, 0.0015, 0.0037], ["Ga", 0.669, 0.3416, 0.9989], ["Ga", 0.8417, 0.6723, 1.0], ["Ga", 0.8283, 0.1605, 0.9995], ["N", 0.1661, 0.6656, 0.0128], ["N", 0.3339, 0.0022, 0.0151], ["N", 0.1708, 0.1734, 0.0145], ["N", 0.3368, 0.5019, 0.0132], ["N", 0.4977, 0.8295, 0.0149], ["N", 0.5017, 0.3332, 0.0151], ["N", 0.6686, 0.6606, 0.0137], ["N", 0.823, 0.9914, 0.0138], ["N", 0.6702, 0.1743, 0.0143], ["N", 0.8369, 0.5041, 0.0143], ["N", 0.0051, 0.8397, 0.0148], ["N", 0.0002, 0.33, 0.0125], ["Ga", 0.1666, 0.666, 0.0565], ["Ga", 0.333, 0.0002, 0.058], ["Ga", 0.1676, 0.1687, 0.0573], ["Ga", 0.3336, 0.5001, 0.0567], ["Ga", 0.4996, 0.8317, 0.0574], ["Ga", 0.5011, 0.3337, 0.0577], ["Ga", 0.6671, 0.6662, 0.057], ["Ga", 0.8305, 0.9983, 0.0569], ["Ga", 0.6683, 0.1691, 0.0572], ["Ga", 0.834, 0.5005, 0.057], ["Ga", 0.0005, 0.8339, 0.0576], ["Ga", 0.0004, 0.3329, 0.0562], ["N", 0.0, 0.5, 0.0714], ["N", 0.1667, 0.8333, 0.0714], ["N", 0.0, 0.0, 0.0714], ["N", 0.1667, 0.3333, 0.0714], ["N", 0.3333, 0.6667, 0.0714], ["N", 0.3333, 0.1667, 0.0714], ["N", 0.5, 0.5, 0.0714], ["N", 0.6667, 0.8333, 0.0714], ["N", 0.5, 0.0, 0.0714], ["N", 0.6667, 0.3333, 0.0714], ["N", 0.8333, 0.6667, 0.0714], ["N", 0.8333, 0.1667, 0.0714], ["Ga", 0.0, 0.5, 0.1146], ["Ga", 0.1667, 0.8333, 0.1146], ["Ga", 0.0, 0.0, 0.1146], ["Ga", 0.1667, 0.3333, 0.1146], ["Ga", 0.3333, 0.6667, 0.1146], ["Ga", 0.3333, 0.1667, 0.1146], ["Ga", 0.5, 0.5, 0.1146], ["Ga", 0.6667, 0.8333, 0.1146], ["Ga", 0.5, 0.0, 0.1146], ["Ga", 0.6667, 0.3333, 0.1146], ["Ga", 0.8333, 0.6667, 0.1146], ["Ga", 0.8333, 0.1667, 0.1146], ["N", 0.1667, 0.6667, 0.1288], ["N", 0.3333, 1.0, 0.1288], ["N", 0.1667, 0.1667, 0.1288], ["N", 0.3333, 0.5, 0.1288], ["N", 0.5, 0.8333, 0.1288], ["N", 0.5, 0.3333, 0.1288], ["N", 0.6667, 0.6667, 0.1288], ["N", 0.8333, 1.0, 0.1288], ["N", 0.6667, 0.1667, 0.1288], ["N", 0.8333, 0.5, 0.1288], ["N", 0.0, 0.8333, 0.1288], ["N", 1.0, 0.3333, 0.1288], ["Ga", 0.1667, 0.6667, 0.172], ["Ga", 0.3333, 1.0, 0.172], ["Ga", 0.1667, 0.1667, 0.172], ["Ga", 0.3333, 0.5, 0.172], ["Ga", 0.5, 0.8333, 0.172], ["Ga", 0.5, 0.3333, 0.172], ["Ga", 0.6667, 0.6667, 0.172], ["Ga", 0.8333, 1.0, 0.172], ["Ga", 0.6667, 0.1667, 0.172], ["Ga", 0.8333, 0.5, 0.172], ["Ga", 0.0, 0.8333, 0.172], ["Ga", 1.0, 0.3333, 0.172], ["N", 0.0, 0.5, 0.1861], ["N", 0.1667, 0.8333, 0.1861], ["N", 0.0, 0.0, 0.1861], ["N", 0.1667, 0.3333, 0.1861], ["N", 0.3333, 0.6667, 0.1861], ["N", 0.3333, 0.1667, 0.1861], ["N", 0.5, 0.5, 0.1861], ["N", 0.6667, 0.8333, 0.1861], ["N", 0.5, 0.0, 0.1861], ["N", 0.6667, 0.3333, 0.1861], ["N", 0.8333, 0.6667, 0.1861], ["N", 0.8333, 0.1667, 0.1861], ["Ga", 0.0, 0.5, 0.2293], ["Ga", 0.1667, 0.8333, 0.2293], ["Ga", 0.0, 0.0, 0.2293], ["Ga", 0.1667, 0.3333, 0.2293], ["Ga", 0.3333, 0.6667, 0.2293], ["Ga", 0.3333, 0.1667, 0.2293], ["Ga", 0.5, 0.5, 0.2293], ["Ga", 0.6667, 0.8333, 0.2293], ["Ga", 0.5, 0.0, 0.2293], ["Ga", 0.6667, 0.3333, 0.2293], ["Ga", 0.8333, 0.6667, 0.2293], ["Ga", 0.8333, 0.1667, 0.2293], ["N", 0.1667, 0.6667, 0.2434], ["N", 0.3333, 1.0, 0.2434], ["N", 0.1667, 0.1667, 0.2434], ["N", 0.3333, 0.5, 0.2434], ["N", 0.5, 0.8333, 0.2434], ["N", 0.5, 0.3333, 0.2434], ["N", 0.6667, 0.6667, 0.2434], ["N", 0.8333, 1.0, 0.2434], ["N", 0.6667, 0.1667, 0.2434], ["N", 0.8333, 0.5, 0.2434], ["N", 0.0, 0.8333, 0.2434], ["N", 1.0, 0.3333, 0.2434], ["H", 0.3333, 1.0, 0.2659], ["H", 0.1667, 0.1667, 0.2659], ["H", 0.3333, 0.5, 0.2659], ["H", 0.5, 0.8333, 0.2659], ["H", 0.6667, 0.6667, 0.2659], ["H", 0.6667, 0.1667, 0.2659], ["H", 0.8333, 0.5, 0.2659], ["H", 0.0, 0.8333, 0.2659], ["H", 1.0, 0.3333, 0.2659], ["O", 0.8464, 0.6412, 0.6603], ["Lu", 0.6042, 0.379, 0.8697], ["O", 0.1854, 0.1121, 0.7907], ["Lu", 0.5116, 0.8396, 0.6876], ["O", 0.7595, 0.9129, 0.9092], ["O", 0.3991, 0.3921, 0.7904], ["Lu", 0.6733, 0.6357, 0.6819], ["Lu", 0.0766, 0.7942, 0.873], ["O", 0.8403, 0.8095, 0.7114], ["Lu", 0.7087, 0.1225, 0.7373], ["Lu", 0.3009, 0.8864, 0.7371], ["O", 0.0087, 0.0388, 0.9631], ["Lu", 0.7803, 0.2969, 0.9328], ["Lu", 0.8774, 0.6995, 0.7481], ["O", 0.9837, 0.4913, 0.9577], ["O", 0.0804, 0.9682, 0.8493], ["O", 0.4372, 0.6795, 0.7848], ["Lu", 0.7233, 0.5713, 0.9294], ["Lu", 0.9369, 0.4332, 0.8712], ["Lu", 0.378, 0.1905, 0.7657], ["O", 0.4898, 0.48, 0.6607], ["O", 0.5914, 0.0671, 0.831], ["O", 0.6472, 0.4185, 0.7034], ["B", 0.4925, 0.3888, 0.8101], ["O", 0.5933, 0.5677, 0.8928], ["Lu", 0.2494, 0.6677, 0.8522], ["O", 0.5944, 0.754, 0.9601], ["O", 0.928, 0.273, 0.7368], ["O", 0.6781, 0.8231, 0.661], ["Lu", 0.3748, 0.5257, 0.9301], ["O", 0.8585, 0.1544, 0.6595], ["Lu", 0.4601, 0.8912, 0.805], ["O", 0.9026, 0.7641, 0.898], ["B", 0.294, 0.6108, 0.7882], ["O", 0.124, 0.5381, 0.7113], ["O", 0.6625, 0.5253, 0.7517], ["O", 0.7522, 0.3501, 0.8459], ["O", 0.3202, 0.0769, 0.7213], ["O", 0.7719, 0.8229, 0.7606], ["O", 0.0003, 0.9574, 0.6556], ["O", 0.0911, 0.1512, 0.6999], ["O", 0.3139, 0.4965, 0.7168], ["O", 0.746, 0.8387, 0.8365], ["O", 0.4432, 0.3561, 0.7313], ["Lu", 0.3774, 0.0135, 0.934], ["Lu", 0.7946, 0.9627, 0.7971], ["B", 0.7351, 0.8295, 0.7296], ["O", 0.597, 0.714, 0.7197], ["Lu", 0.1497, 0.6598, 0.9371], ["O", 0.0467, 0.0803, 0.9029], ["Lu", 0.236, 0.1409, 0.8803], ["O", 0.0014, 0.6258, 0.8363], ["B", 0.2249, 0.4161, 0.8613], ["O", 0.1096, 0.6311, 0.8904], ["O", 0.4046, 0.855, 0.9099], ["O", 0.1913, 0.3535, 0.9561], ["O", 0.3427, 0.9738, 0.7801], ["O", 0.6554, 0.0275, 0.7793], ["O", 0.1272, 0.4355, 0.8457], ["O", 0.9046, 0.4838, 0.7916], ["Lu", 0.1552, 0.2805, 0.806], ["Lu", 0.3066, 0.3317, 0.688], ["O", 0.1975, 0.9492, 0.9051], ["O", 0.953, 0.3163, 0.9053], ["Lu", 0.879, 0.9238, 0.8752], ["O", 0.3457, 0.7249, 0.7234], ["O", 0.6295, 0.1172, 0.9083], ["O", 0.0856, 0.7981, 0.7227], ["O", 0.3554, 0.3083, 0.9169], ["B", 0.3941, 0.3066, 0.9453], ["O", 0.6035, 0.275, 0.7478], ["Lu", 0.0067, 0.1955, 0.9343], ["O", 0.3056, 0.6386, 0.9574], ["Lu", 0.8784, 0.0014, 0.6829], ["O", 0.985, 0.4738, 0.6582], ["O", 0.9929, 0.7307, 0.7905], ["O", 0.4769, 0.4442, 0.958], ["Lu", 0.0299, 0.6517, 0.6833], ["O", 0.4428, 0.1712, 0.8764], ["O", 0.1697, 0.8373, 0.6613], ["B", 0.2658, 0.5883, 0.7152], ["O", 0.8705, 0.7099, 0.9599], ["O", 0.1723, 0.3573, 0.6591], ["O", 0.8788, 0.512, 0.7215], ["O", 0.8134, 0.1458, 0.9585], ["O", 0.7506, 0.2808, 0.6974], ["Lu", 0.0198, 0.8961, 0.9361], ["O", 0.679, 0.3812, 0.959], ["Lu", 0.6147, 0.931, 0.934], ["Lu", 0.1494, 0.9902, 0.6893], ["O", 0.2782, 0.879, 0.8444], ["O", 0.3136, 0.5218, 0.8803], ["O", 0.5073, 0.9988, 0.7175], ["O", 0.2053, 0.4757, 0.7775], ["O", 0.779, 0.4511, 0.9008], ["Lu", 0.9996, 0.3271, 0.6865], ["O", 0.3538, 0.6915, 0.6617], ["O", 0.1801, 0.8506, 0.959], ["O", 0.5049, 0.9968, 0.9644], ["O", 0.9415, 0.1659, 0.8058], ["O", 0.2397, 0.6833, 0.8018], ["Lu", 0.6984, 0.2503, 0.8065], ["O", 0.3368, 0.165, 0.6635], ["O", 0.5187, 0.2799, 0.8068], ["O", 0.2395, 0.3055, 0.8523], ["O", 0.36, 0.1847, 0.96], ["O", 0.741, 0.9604, 0.7208], ["O", 0.5195, 0.0171, 0.6605], ["B", 0.5918, 0.3947, 0.7358], ["Lu", 0.0189, 0.4619, 0.7545], ["Lu", 0.5072, 0.1586, 0.6908], ["O", 0.5519, 0.4833, 0.8327], ["Lu", 0.1638, 0.9265, 0.8099], ["O", 0.4646, 0.7825, 0.8463], ["Lu", 0.5642, 0.663, 0.8549], ["B", 0.7653, 0.403, 0.7075], ["Lu", 0.4746, 0.5549, 0.7521], ["Lu", 0.4923, 0.0067, 0.8719], ["B", 0.9654, 0.6097, 0.8069]]}, "definitions": "The barrier for holes is the channel's valence edge less the insulator's, and that for electrons is the insulator's conduction edge less the channel's. By our own rule, the glass's valence edge passes over one filled level for every 20 anions, which in oxides usually puts it 0.2 to 0.7 eV under the highest, and with nitrogen can put it further. Its conduction edge passes over up to as many empty levels that are spread over fewer than ten atoms.", "run_times": ["r²SCAN and HSE06 on the channel's crystal (4 atoms): 11 s on 16 vCPUs (Intel Xeon).", "melt, quench and vibrations of the glass with PET-MAD, 6 runs (100 atoms): 1,889 to 2,321 s each on 4 vCPUs (AMD EPYC).", "r²SCAN relaxation of the glass in the DFT code, 6 runs (100 atoms): 210 to 1,220 s each on 16 vCPUs (AMD EPYC, Intel Xeon).", "levels of the glass in the DFT code, once with HSE06 and twice with dielectric-dependent PBE0, 6 runs (100 atoms): 489 to 1,561 s each on 16 vCPUs (Intel Xeon).", "melt and quench of the insulator on the channel with PET-MAD, 10 runs (287 atoms): 916 to 2,690 s each on 16 vCPUs (AMD EPYC, Intel Xeon).", "r²SCAN relaxation of the stack in the DFT code, 10 runs (377 atoms): 403 to 1,045 s each on 16 vCPUs (Intel Xeon)."]}